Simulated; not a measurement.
{"formula": "Rb3Mn2GeCl9", "space_group": "P-3m1", "property": "altermagnetism and spin splitting", "method": {"name": "r²SCAN+U+rVV10 (U = 1.7 eV on Mn)", "program": "dft", "known_error": "Its classing of a given order agreed with a second analysis for all 137 antiferromagnets in our tests, so it is as sure as the calculated order and structure."}, "notes": ["In the calculated order, spins are opposed in all of the Mn–Mn pairs at 5.04 Å and in none at 7.20 Å. The real crystal's pattern can be another.", "The remaining notes are on the crystal's structure and ground state.", "In our tests on five chlorides and bromides, the gap in r²SCAN with a U was up to 1.5 eV too narrow.", "r²SCAN+U+rVV10 can choose the wrong magnetic order, or give one to a crystal that really has none."], "structure": {"cell": {"a": 7.197, "c": 8.822}, "sites": [["Rb", "1a", 0, 0, 0], ["Rb", "2d", "1/3", "2/3", 0.3335], ["Mn", "2d", "1/3", "2/3", 0.8384], ["Ge", "1b", 0, 0, 0.5], ["Cl", "3e", 0.5, 0, 0], ["Cl", "6i", 0.1702, 0.8298, 0.6719]], "relaxed_in": "r²SCAN+U+rVV10 (U = 1.7 eV on Mn)", "starting_structure": "a calculated one from the Alexandria database"}, "values": {"is_altermagnet": false, "largest_spin_moment_within_a_sphere_μB": 4.44}, "ground_state": {"method": "r²SCAN+U+rVV10", "program": "dft", "energy_above_hull_meV_per_atom": 22, "magnetic_order": "antiferromagnetic"}, "notes_on_the_results": {"notes": ["It isn't an altermagnet, since an inversion takes one spin's atoms to the other's, which makes the two spins' bands the same at every k-point. None of the orders that were searched is one."]}}